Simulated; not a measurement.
{"formula": "Co2ZrAl", "space_group": "Fm-3m", "property": "surface energy and work function", "of": {"face": "(1 0 0)", "terminations": ["2 Co, with ZrAl at 1.49 Å beneath it as cut", "ZrAl, with 2 Co at 1.49 Å beneath it as cut"]}, "method": {"name": "r²SCAN on a slab", "program": "dft", "known_error": "In our r²SCAN tests on four faces of Fe and Ni, work functions were 0.25 to 1.0 eV too low, and Fe's mean surface energy matched measurement; other magnets' are untested."}, "notes": ["The slab was started in the crystal's magnetic order, and no other was tried at the face.", "The surface stress is rough: in our test on one face of a metal, it went from 0.8 to 1.9 N/m with the mesh and the thickness.", "The moments are sizes, for each element's outermost atoms, however deep those lie. Each is within a sphere whose radius is about 0.4 of its atom's shortest bond, so a change in that bond at the face changes the value by that alone.", "The cut breaks 21.2 Co–Al (2.63 Å), 21.2 Co–Zr (2.63 Å), 10.6 Co–Co (2.98 Å) and 10.6 Zr–Al (2.98 Å) bonds per nm², for the two new faces together.", "The slab's two sides differ, so its energy and stress are their means, and any pair of numbers is in the order of the terminations.", "The slab is bare and stoichiometric. A learned potential (PET-OMat) chose its cut and starting positions, from which r²SCAN relaxed it, with its middle held. A reconstruction may have been missed, and no other thickness was tried.", "The remaining notes are on the crystal's structure and ground state.", "r²SCAN can give a metal moments that are too large, or that the real one lacks, and can choose the wrong order."], "caution": "The crystal's structure or ground state is in some doubt; see the notes after the results.", "structure": {"cell": {"a": 6.08}, "sites": [["Co", "8c", 0.25, 0.25, 0.25], ["Zr", "4a", 0, 0, 0], ["Al", "4b", 0.5, 0.5, 0.5]], "relaxed_in": "r²SCAN", "starting_structure": "a calculated one from the Materials Project", "slab": {"atoms": 16, "thickness_A": 11.9, "surface_cell": {"a": 4.34, "b": 4.34, "gamma": 90.0}}}, "values": {"mean_surface_energy_J_per_m2": 2.54, "work_function_eV": [4.3, 3.45], "mean_tensile_surface_stress_averaged_over_directions_N_per_m": 2.8, "outer_atoms_move_out_from_slab_middle_A": [{"Co": -0.11}, {"Zr": 0.06, "Al": -0.07}], "moment_within_spheres_of_topmost_atoms_μB": [{"Co": 1.49}, {"Co": 1.42}], "their_moment_within_spheres_in_the_crystal_μB": [{"Co": 1.26}, {"Co": 1.26}]}, "ground_state": {"method": "r²SCAN", "program": "dft", "energy_above_hull_meV_per_atom": 0, "magnetic_order": "antiferromagnetic"}, "notes_on_the_results": {"notes": ["Another cut of this face gives 2.56 J/m².", "The remaining notes are on the crystal's structure and ground state.", "In its magnetic order, a distortion strains the crystal by up to 2.1%, which is averaged out in the structure that is given."]}, "run_times": {"this_property": ["The learned potential PET-OMat, first guess at the structure, which DFT may not use (8 atoms): 8 s on 4 vCPUs (Intel Xeon).", "The learned potential PET-OMat, screening and relaxations of candidate slabs, 3 runs (at most 96 atoms): from 28 s (1 face) to 1.9 min (8 faces) on 16 vCPUs (AMD EPYC), summing to 3.0 min.", "r²SCAN relaxation in a fixed cell, 6 runs (spin-polarised, cell with vacuum): from 23 s (16 atoms, 81 k-points, 5 steps) to 2.9 min (48 atoms, 27 k-points, 6 steps) on 16 vCPUs (AMD EPYC), summing to 9.0 min.", "r²SCAN single point, 11 runs (spin-polarised): from 13 s (16 atoms, 891 k-points) to 3.2 min (24 atoms, 104 k-points, cell with vacuum) on 16 vCPUs (AMD EPYC), summing to 13 min.", "Together these used 6.8 vCPU-hours.", "These runs were for 6 cuts of its faces together."]}}